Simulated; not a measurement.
{"formula": "ScMg4Rh5", "space_group": "P4/mmm", "property": "electric field gradients and quadrupole couplings", "method": {"name": "r²SCAN", "program": "dft", "known_error": "In our tests on 74 crystals, 83 quadrupole couplings of various elements lay typically 10% from the measured ones, and within 25% four times in five, though small ones can be far off."}, "notes": ["The gradients are for atoms at rest. Vzz is the tensor's principal value of largest size. A coupling is the size of eQVzz/h, for the isotope's tabulated quadrupole moment Q (Stone, IAEA, INDC(NDS)-0833, 2021). A site's number counts its element's sites in the structure's order."], "caution": "Some of these results are doubtful; see the notes after them.", "values": {"sites": {"Sc": {"Vzz_1e21_V_per_m2": -0.08, "asymmetry": 0.0, "Vzz_axis": "along c", "isotope": "45Sc", "quadrupole_coupling_size_MHz": 0.432, "highest_NQR_line_MHz": 0.093}, "Mg1": {"Vzz_1e21_V_per_m2": 0.0}, "Mg2": {"Vzz_1e21_V_per_m2": 0.0}, "Rh1": {"Vzz_1e21_V_per_m2": -0.89, "asymmetry": 0.0}, "Rh2": {"Vzz_1e21_V_per_m2": null}, "Rh3": {"Vzz_1e21_V_per_m2": null}}}, "structure": {"cell": {"a": 3.129, "c": 15.434}, "sites": [["Sc", "1a", 0, 0, 0], ["Mg", "2g", 0, 0, 0.2052], ["Mg", "2g", 0, 0, 0.4012], ["Rh", "1d", 0.5, 0.5, 0.5], ["Rh", "2h", 0.5, 0.5, 0.1021], ["Rh", "2h", 0.5, 0.5, 0.3015]], "relaxed_in": "r²SCAN", "starting_structure": "a calculated one from the Alexandria database"}, "ground_state": {"method": "r²SCAN", "program": "dft", "energy_above_hull_meV_per_atom": 16, "magnetic_order": "none"}, "notes_on_the_results": {"notes": ["In 10²¹ V/m², Vzz comes out as +0.36 (asymmetry 0.00) at Rh2 and +0.38 (asymmetry 0.00) at Rh3. That isn't given as a value, since it changes much with the k-points.", "At Sc, a coarser mesh of k-points changes the gradient by 47%.", "At Mg1 and Mg2, Vzz is under 0.005 in size, and is counted as zero.", "At Rh1, a coarser mesh of k-points may change the gradient by up to a quarter, or by 0.04 × 10²¹ V/m² where it is small."]}, "run_times": {"this_property": ["r²SCAN single point with electric field gradients (10 atoms, 2,646 k-points): 15 s on 16 vCPUs (AMD EPYC).", "r²SCAN single point with electric field gradients (10 atoms, 1,200 k-points): 27 s on 4 vCPUs (AMD EPYC).", "Together these used 5.8 vCPU-minutes."]}}